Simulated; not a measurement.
{"title": "Selective deposition: GaCl₃ [gallium trichloride] on a layer of the inhibitor aniline on bare TiN(100)", "layer": {"each_molecule_binds_by": "aniline → C₆H₆N* + ½ H₂", "molecules_in_the_full_cell": 8, "molecules_per_nm2": 4.5, "note": "The layer is taken as given here, whether or not it would form and last at a process's temperature."}, "notation": "A star marks what is bound to the surface, and an inhibitor's group is written as its formula in square brackets.", "series": [{"series": "Selective deposition: GaCl₃ [gallium trichloride] on a layer of aniline on each surface", "what_changes": "the surface"}, {"series": "Selective deposition: each precursor on a layer of aniline on bare TiN(100)", "what_changes": "the precursor"}, {"series": "Selective deposition: GaCl₃ [gallium trichloride] on a layer of each inhibitor on bare TiN(100)", "what_changes": "the inhibitor"}], "method": {"slab": "The slab was cut from the bulk crystal, with 4 atomic layers. The lowest 2 are held at the bulk's places. Its pattern was then repeated in a wider cell. Learned potentials proposed the layer's packing. For this record DFT relaxed all but the 80 held atoms of the slab's 264 (Ti₈₀C₄₈H₄₈N₈₈), in a periodic cell of 13.36 by 13.36 Å at 90° (1.78 nm²) that is 27.5 Å high. Those atoms and that height are the full layer's.", "dft": "Plane-wave PAW DFT, with a cutoff of 510 eV (around which the plane waves fade out), a 2×2 mesh of k-points shifted from Γ by 0.5 and 0.5 of a step, Gaussian smearing of 0.2 eV and a dipole correction. Each gas is one molecule in a box, at the same cutoff. Structures were converged on r²SCAN+rVV10's own forces, to 0.05 eV/Å, or at worst 0.1, unless a doubt says otherwise, by our optimiser, in which a learned potential only chooses the next point. Each energy is then a single point with a search for lower electronic states, magnetic ones included. The values in optB88-vdW and rev-vdW-DF2 are such single points on r²SCAN+rVV10's structures, and not those methods' own minima or saddles.", "search": "The structures were proposed by the potential PET-MAD (PET-MAD-S 1.6, learned from r²SCAN without spin), with D3(BJ) added. For binding, the whole precursor was dropped on the layer from up to 40 starts, and the lowest were briefly annealed with the layer. A reaction's own start counts as bound too, unless the potential's way in to it has a hump that would hinder it. A lower start behind such a hump is noted, or listed as a reaction if it binds by over 1.8 eV. Each search's energies count from the lowest, in DFT, of a few forms of the layer alone, among them any lower one that it had itself made. These reactions were searched, unless a note says otherwise: the sort that is fastest on the clean face and up to two others, at the roomiest places that the layer leaves, and the likeliest of a few sorts of attack on the inhibitor. For each, the precursor was lowered into the layer from up to 40 starts, held with its bonds half made, and annealed. The lowest structures were climbed to saddles, or scanned along those bonds. Where the top was low, the precursor was also drawn back out by stages, to look for a higher point on its way in. DFT then converged the best path's top and its products, but didn't follow the path between them. A saddle has a negative curvature in DFT along the reacting bonds, and may have soft unstable motions besides. Where none was reached, the top is a structure that springs held, without the springs' energy, which can lie above or below the true saddle. Where the way in has a top too, the values are for the one whose free energy at 500 K is estimated to be higher, and each rate takes whichever is higher by its own method and temperature. A second learned potential also annealed some of the best structures, and its structure is used where DFT found that clearly lower. A lower pose or path, or another reaction altogether, may exist.", "states": "All of these are r²SCAN+rVV10's, unless a key names another method. An atom's number is its place in the cell, and a bonded neighbour is any atom within about 1.3 times the sum of the covalent radii, which at a saddle can be a mere contact. Energies count from the surface before the step, with any arriving gas far away. The dipole is the whole cell's, and is positive where its positive end is on top. The room above a site is the mean distance to the inhibitors' nearest heavy atom from points 1.5, 3 and 4.5 Å above it, each counted up to 6 Å. Positions are those of the precursor and the atoms that hold it, with the vacuum along +z.", "rates": "Rates are by transition-state theory, from each named method's energies on r²SCAN+rVV10's structures, with a value for each temperature. The spread is the range of the methods' logarithms. rev-vdW-DF2 and optB88-vdW are close kin, so their agreement shows little. Gases are ideal, with their translation, rigid rotation, symmetry number and spin. Vibrations from the clean face are r²SCAN+rVV10's harmonic ones for the same sort of state without the inhibitor, so they leave out any entropy that crowding takes. Estimated vibrations come from a rule of ours, which turns a gas's rigid motions into soft vibrations and is fitted to calculated ones, so their prefactors are only typical ones. On 919 calculated states, most of them outside that fit, it misses the free energy's thermal part by 12% on average (about 13-fold in a rate at 280 °C), and by far more with bulky ligands, so it's shifted to match a like calculated state where there is one. Every site is taken to cover 0.2 nm², to match the calculated one, to ignore its neighbours and to trap each molecule that strikes it while it's empty. Desorption follows from that by detailed balance. “At once” marks a constant over kT/h, about 10¹³ s⁻¹, where this theory fails and no spread is given. A reaction's rate is how fast an unreacted site is converted for good, if that were its only reaction. A product can fall back until its by-product leaves, or until a further step uses it up, which is assumed to take a second. Only the time that a site spends unreacted is counted, so a rate can exceed that step's. The rate includes the wait for a molecule, so it can't exceed the collisions, and methods that all reach that limit may still differ on the barrier. Tunnelling, other conformers and a weakly bound molecule's free gliding are left out, so the spread isn't the whole error. These are single steps on an ideal face, and not rates of growth."}, "known_errors": ["This method's transition states missed our check against measurements: r²SCAN+rVV10 put 18 of 19, mostly of small molecules on silicon and metals, lower against the gas than experiments do, and was off by 0.38 eV on average (76% of their mean size, or 3.7 decades in a rate at 250 °C), and rev-vdW-DF2 by 0.30 eV (59%). A second check judged r²SCAN+rVV10's mean errors by pass marks that we fixed beforehand. Its measurements are mostly of small molecules, and its desorptions mostly of weakly bound ones, near 200 K. The 55 free-energy barriers to desorption from metals were 22% off, mostly too high, which passes, but is no better than guessing one value for all (rev-vdW-DF2 was 30% off, mostly too low, and misses). Without Au and Ag r²SCAN+rVV10's error is 32%, which would miss. The 31 on bare oxides and graphite were 18% off, which passes (rev-vdW-DF2 was 29% off, and misses). The 20 prefactors of desorption were 1.5 decades off, mostly too high, which only just passes, but is no better than guessing one value for all. The 16 free-energy barriers to a first reaction on metals were 26% off, mostly too low, which misses (rev-vdW-DF2 was 26% off, mostly too low, and misses). The 14 free-energy barriers to a layer's decomposition on metals were 51% off, mostly too high, which misses, and is no better than guessing one value for all (rev-vdW-DF2 was 50% off, and misses). The worst was four times too high, in a perfect layer that left its fragments no free site, and 3 more layers gave no value. The 10 chances that a precursor reacts at a collision were 4.2 decades off, too high in 8, which misses, and is no better than guessing one value for all (rev-vdW-DF2 was 4.0 decades off, too high in 8, and misses). About half of those references are our estimates from the dose that saturates a face, whereas the calculation is for its best site. The 12 chances that H₂ or CH₄ reacts at a collision with a metal were 1.6 decades off, too high in 12, which passes (rev-vdW-DF2 was 1.0 decades off, too high in 10, and passes). The 43 full layers' densities were 27% off, which misses. On metals the outcome was right for 42 of 43 molecules that react on heating, and 18 of 27 that leave whole, which misses. Another 5 of its slowest cases hadn't ended. No rate was checked for a precursor of Mo, Ru or Hf, on a native oxide, or for any precursor on a layer.", "The layer is one packing in a small periodic cell, on an ideal slab, and a missing molecule repeats in every cell. A real layer has a range of gaps, and boundaries and dirt, and can spread aside to make room. A co-reactant can also change it, as by hydrolysing a silane's remaining ligands. So these numbers don't say whether a real film grows. No barrier in a layer has been checked against a measurement.", "Forty cases on layers were searched again, from another seed and with twice the effort. In r²SCAN+rVV10, 76 bound states moved by 0.06 eV on average (5% of the binding), and three were lower by 0.2 to 0.9 eV. 126 reactions' tops moved by 0.15 eV (13% of their mean distance from the gas's level): 12 were lower by 0.2 to 1.3 eV, and 14 higher by 0.2 to 1.0. So the fastest rate at 250 °C moved over a hundredfold on 17 of 75 faces. Both searches share their potentials and their rules for sites, and can miss the same path.", "Outside the rates, energies are electronic ones, extrapolated to no smearing, with no zero-point, thermal or entropy terms and no spin–orbit coupling. They hold for this slab and coverage, and the slab's size wasn't varied for this case.", "These are calculated steps on ideal slabs, and no forecast of whether or where a film grows, even where the methods agree. A rule that we built on such steps called 22 of 50 published cases of selective deposition rightly (44%), where always saying “no selectivity” gets 25."], "on_the_full_layer": {"the_layer_alone": {"room_above_the_roomiest_site_Å": 2.5, "work_function_eV": 3.66, "dipole_e_Å": -1.15}, "binding": {"doubts": ["Some of these results are doubtful; see the notes after them."], "value": {"quantity": "adsorption energy of the whole precursor, which is negative where it binds", "eV": {"r²SCAN+rVV10": -0.96, "optB88-vdW": -0.94, "rev-vdW-DF2": -0.77}, "agreement": "The slab's 3 methods with dispersion agree on the sign, and span 0.19 eV, or 20% of r²SCAN+rVV10's value."}, "held_by": "bonding of its Ga to an inhibitor's C", "shortest_distances_Å": {"its Ga to an inhibitor's C": 2.17}, "height_of_its_Ga_above_the_undisturbed_layer's_highest_heavy_atom_Å": 1.7, "bader_charge_of_the_bound_molecule_e": -0.27, "notes": ["optB88-vdW's values are less sure, since the program warned of the bound precursor (density in vacuum).", "rev-vdW-DF2's values are less sure, since the program warned of the bound precursor (density in vacuum)."], "notes_on_the_results": {"doubts": ["The program warned of the electronic state or energy of the bound precursor (density in vacuum)."]}}, "reactions": [{"sort": "scission of its Ga–Cl bond", "equation": "GaCl₃ → GaCl₂* + Cl*"}, {"sort": "an attack at the N that anchors the inhibitor, with a ligand going to the face's Ti", "equation": "[C₆H₆N]* + GaCl₃ → Cl* + [C₆H₆N]GaCl₂"}], "rates": {"celsius": [150, 250, 350], "gas_pressure_Pa": 10, "log10_collisions_with_a_site_per_second": [4.3, 4.2, 4.2], "the_whole_molecule": {"vibrations": "estimated", "entropy_of_adsorption_J_per_mol_K_at_250_C_and_1_bar": -181, "desorption": {"log10_prefactor_per_second_at_250_C": 17.5, "arrhenius_activation_energy_eV_at_250_C": {"r²SCAN+rVV10": 0.9, "rev-vdW-DF2": 0.71, "optB88-vdW": 0.88}, "log10_rate_constant_per_second": {"r²SCAN+rVV10": [6.7, 8.8, 10.2], "rev-vdW-DF2": [8.9, 10.6, 11.7], "optB88-vdW": [6.9, 9.0, 10.3], "spread": [2.2, 1.8, 1.5]}}, "log10_share_of_sites_taken_if_it_did_not_react": {"r²SCAN+rVV10": [-2.4, -4.6, -6.0], "rev-vdW-DF2": [-4.7, -6.3, -7.5], "optB88-vdW": [-2.7, -4.7, -6.1], "spread": [2.3, 1.7, 1.5]}}, "reactions": [{"equation": "GaCl₃ → GaCl₂* + Cl*"}, {"equation": "[C₆H₆N]* + GaCl₃ → Cl* + [C₆H₆N]GaCl₂, where the inhibitor's group is in square brackets", "vibrations": "estimated", "over_its_transition_state_from_the_bound_molecule": {"log10_prefactor_per_second_at_250_C": 13.1, "arrhenius_activation_energy_eV_at_250_C": {"r²SCAN+rVV10": 1.56, "rev-vdW-DF2": 1.65, "optB88-vdW": 1.63}, "log10_rate_constant_per_second": {"r²SCAN+rVV10": [-5.5, -1.9, 0.5], "rev-vdW-DF2": [-6.5, -2.8, -0.2], "optB88-vdW": [-6.3, -2.6, 0.0], "spread": [1.0, 0.9, 0.7]}}, "log10_reverse_rate_constant_per_second": {"r²SCAN+rVV10": [6.1, 7.4, 8.3], "rev-vdW-DF2": [7.1, 8.3, 9.0], "optB88-vdW": [7.1, 8.3, 9.1], "spread": [1.0, 0.9, 0.8]}, "log10_chance_that_a_colliding_molecule_reacts_before_it_leaves": {"r²SCAN+rVV10": [-12.2, -10.7, -9.7], "rev-vdW-DF2": [-15.5, -13.4, -11.9], "optB88-vdW": [-13.2, -11.5, -10.4], "spread": [3.3, 2.7, 2.2]}, "log10_rate_per_site_per_second_if_it_were_the_only_reaction": {"r²SCAN+rVV10": [-7.9, -6.5, -5.5], "rev-vdW-DF2": [-11.2, -9.1, -7.7], "optB88-vdW": [-8.9, -7.3, -6.2], "spread": [3.3, 2.6, 2.2]}}]}}, "on_the_layer_with_one_molecule_missing": {"the_layer_alone": {"room_above_the_roomiest_site_Å": 2.6, "work_function_eV": 3.63, "dipole_e_Å": -1.11}, "binding": {"value": {"quantity": "adsorption energy of the whole precursor, which is negative where it binds", "eV": {"r²SCAN+rVV10": -1.79, "optB88-vdW": -1.75, "rev-vdW-DF2": -1.53}, "agreement": "The slab's 3 methods with dispersion agree on the sign, and span 0.26 eV, or 15% of r²SCAN+rVV10's value."}, "held_by": "bonding of its Ga to an inhibitor's C and bonding of its Cl to the face's Ti", "shortest_distances_Å": {"its Cl to the face's Ti": 2.63, "its Ga to an inhibitor's C": 2.08}, "height_of_its_Ga_above_the_undisturbed_layer's_highest_heavy_atom_Å": -1.8, "bader_charge_of_the_bound_molecule_e": -0.31}, "reactions": [{"sort": "scission of its Ga–Cl bond", "equation": "GaCl₃ → GaCl₂* + Cl*", "outcome": "DFT relaxed its product. The learned potential's path was highest only beyond that.", "values": [{"quantity": "reaction energy with all the products on the surface, from the layer and the gas apart", "eV": {"r²SCAN+rVV10": -2.46, "optB88-vdW": -2.6, "rev-vdW-DF2": -2.27}, "agreement": "The slab's 3 methods with dispersion agree on the sign, and span 0.33 eV, or 13% of r²SCAN+rVV10's value."}], "states": [{"state": "the products on the surface", "energy_eV": -2.46, "lengths_Å": {"Ga252–Cl253": 2.6, "Ga252–Ti132": 2.7, "Cl253–Ti121": 2.44}, "height_of_its_Ga_above_the_undisturbed_layer's_highest_heavy_atom_Å": -3.1, "bonded_neighbours_Å": {"Ti121": "N156 2.10, N101 2.12, N151 2.12, N150 2.13, N157 2.13, Cl253 2.44", "Ti132": "N149 2.07, N112 2.09, N150 2.11, N155 2.13, N156 2.16, Ga252 2.70", "Ga252": "Cl254 2.22, Cl255 2.45, Cl253 2.60, Ti132 2.70", "Cl253": "Ti121 2.44, Ga252 2.60"}, "bader_charges_e": {"Ti121": 1.94, "Ti132": 1.85, "Ga252": 0.74, "Cl253": -0.67}, "work_function_eV": 4.03, "dipole_e_Å": -1.52}], "positions_Å": {"the products on the surface": "N101 0.00 0.00 10.26; N112 -2.67 -1.34 10.24; Ti121 -0.01 0.00 12.38; Ti123 -1.32 -4.01 12.38; Ti132 -2.71 -1.31 12.33; N149 -4.67 -0.67 12.33; N150 -2.03 0.68 12.32; N151 0.67 2.01 12.31; N155 -3.35 -3.35 12.30; N156 -0.66 -1.99 12.31; N157 2.01 -0.66 12.34; Ga252 -2.23 -1.57 14.97; Cl253 -0.22 0.09 14.81; Cl254 -2.13 -1.61 17.19; Cl255 -1.36 -3.86 14.80"}, "notes_on_the_results": {"doubts": ["No top was located before its product, and none is given. A constrained structure beyond that product stands in for one in its rates, which would be about the same without it."]}}], "not_searched": ["No further reaction was searched, since in the learned potential the precursor reacts freely with the face itself."], "rates": {"celsius": [150, 250, 350], "gas_pressure_Pa": 10, "log10_collisions_with_a_site_per_second": [4.3, 4.2, 4.2], "the_whole_molecule": {"vibrations": "estimated", "entropy_of_adsorption_J_per_mol_K_at_250_C_and_1_bar": -181, "desorption": {"log10_prefactor_per_second_at_250_C": 17.5, "arrhenius_activation_energy_eV_at_250_C": {"r²SCAN+rVV10": 1.73, "rev-vdW-DF2": 1.48, "optB88-vdW": 1.69}, "log10_rate_constant_per_second": {"r²SCAN+rVV10": [-3.1, 0.8, 3.5], "rev-vdW-DF2": [-0.1, 3.2, 5.5], "optB88-vdW": [-2.7, 1.2, 3.8], "spread": [3.0, 2.4, 2.0]}}, "log10_share_of_sites_taken_if_it_did_not_react": {"r²SCAN+rVV10": [0.0, 0.0, -0.1], "rev-vdW-DF2": [0.0, 0.0, -1.3], "optB88-vdW": [0.0, 0.0, -0.1], "spread": [0.0, 0.0, 1.2]}}, "reactions": [{"equation": "GaCl₃ → GaCl₂* + Cl*", "note": "A constrained structure stands in for its transition state, so its rate is rough.", "vibrations": "from the clean face and estimated", "log10_chance_that_a_colliding_molecule_reacts_before_it_leaves": {"r²SCAN+rVV10": [0.0, 0.0, 0.0], "rev-vdW-DF2": [0.0, 0.0, 0.0], "optB88-vdW": [0.0, 0.0, 0.0], "spread": [0.0, 0.0, 0.0]}, "log10_rate_per_site_per_second": {"r²SCAN+rVV10": [4.3, 4.2, 4.2], "rev-vdW-DF2": [4.3, 4.2, 4.2], "optB88-vdW": [4.3, 4.2, 4.2], "spread": [0.0, 0.0, 0.0]}}]}}, "run_times": ["annealing of the layer with the learned potential PET-MAD and D3(BJ), 2 runs (251 to 264 atoms): 1,038 to 1,119 s each on 16 vCPUs (AMD EPYC, Intel Xeon).", "search for the precursor's poses on the layer with the learned potential PET-MAD and D3(BJ), 2 runs (255 to 268 atoms): 1,698 to 1,909 s each on 16 vCPUs (Intel Xeon).", "search for the precursor's reaction in the layer with the learned potential PET-MAD and D3(BJ), 3 runs (255 to 268 atoms): 6,130 to 10,067 s each on 16 vCPUs (AMD EPYC, Intel Xeon).", "r²SCAN+rVV10 relaxation of a molecule in the DFT code, with the learned potential PET-MAD choosing the steps, 2 runs (4 to 16 atoms): 17 to 69 s each on 8 vCPUs (AMD EPYC, Intel Xeon).", "r²SCAN+rVV10 single point of a molecule in the DFT code, with a search for lower electronic states, 2 runs (4 to 16 atoms): 93 to 129 s each on 8 vCPUs (Intel Xeon).", "r²SCAN+rVV10 relaxation, with the learned potential PET-MAD choosing the steps, 11 runs (251 to 268 atoms): 104 to 2,273 s each on 16 vCPUs (AMD EPYC, Intel Xeon).", "anneals by molecular dynamics, and relaxations with a learned potential, and not DFT, 7 runs (255 to 268 atoms): 173 to 247 s each on one shared H100.", "a run of the DFT code that needed more memory, 2 runs (255 to 268 atoms): 2,254 to 4,251 s each on 16 vCPUs (Intel Xeon).", "r²SCAN+rVV10 single point, with a search for lower electronic states, 2 runs (255 to 268 atoms): 667 to 838 s each on 32 vCPUs (AMD EPYC, Intel Xeon).", "r²SCAN+rVV10 single point, with a search for lower electronic states, 11 runs (251 to 268 atoms): 1,149 to 3,486 s each on 16 vCPUs (AMD EPYC, Intel Xeon).", "r²SCAN+rVV10 search for a saddle in the DFT code, with the learned potential PET-MAD choosing the steps, 3 runs (268 atoms): 2,254 to 5,511 s each on 16 vCPUs (Intel Xeon).", "r²SCAN+rVV10 held relaxation, with the learned potential PET-MAD choosing the steps, 2 runs (255 to 268 atoms): 426 to 606 s each on 16 vCPUs (Intel Xeon).", "rev-vdW-DF2 single point, with a search for lower electronic states, 13 runs (251 to 268 atoms): 310 to 1,694 s each on 16 vCPUs (AMD EPYC, Intel Xeon).", "optB88-vdW single point, with a search for lower electronic states, 13 runs (251 to 268 atoms): 600 to 2,516 s each on 16 vCPUs (AMD EPYC, Intel Xeon).", "rev-vdW-DF2 single point of a molecule in the DFT code, with a search for lower electronic states, 2 runs (4 to 16 atoms): 14 to 45 s each on 8 vCPUs (Intel Xeon).", "optB88-vdW single point of a molecule in the DFT code, with a search for lower electronic states, 2 runs (4 to 16 atoms): 53 to 78 s each on 8 vCPUs (Intel Xeon)."]}